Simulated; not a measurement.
{"property": "hyperfine couplings of a paramagnetic defect, as ESR and ENDOR would see them", "host": "β-Si₃N₄", "formula": "Si3N4", "defect": "Ag on a site of Si", "symbol": "Ag_Si", "charge": 0, "spin_S": "3/2", "method": "Every coupling is calculated by DFT, and not measured, in the plane-wave PAW program VASP 6.6.1 (a patched build), with the tensors as in Szász, Hornos, Marsman and Gali (Phys. Rev. B 88, 075202). Each is under its method's name: the screened hybrid HSE06; DD-PBE0, an unscreened hybrid with a share of 1/ε∞ = 0.248 of exact exchange (with ε∞ from r²SCAN in our DFT code); the meta-GGA r²SCAN; or the GGA PBEsol. With less exact exchange a trapped carrier tends to spread further. The cell has 168 sites, on r²SCAN's lattice from our DFT code, with the Γ point alone, a cutoff of 400 eV and the PAW files Ag_sv_GW, N and Si_GW. The starting structure and the spin came from an earlier search over sites, shapes and spins, in r²SCAN and HSE06 in our DFT code. HSE06 relaxed it at that spin, aiming at forces under 0.05 eV/Å. Each method was then made self-consistent at that one structure and spin, from HSE06's orbitals. The contact term includes VASP's perturbative term for the core's polarisation at Ag and N, which VASP finds with a GGA's potential in every method. It leaves out the frozen core's polarisation at Si. No zero-field splitting is given, since this method can't give one for spins on heavier atoms or on separate anions. The calculation is scalar-relativistic, with no spin–orbit coupling, and so has no g shift and no orbital term. It has no vibrations either. Nuclear spins, moments and abundances are from EasySpin's table, after Stone (IAEA INDC(NDS)-0658 and 0650).", "lab_check": "For transition-metal guests' own nuclei, the method missed its check against 28 measured couplings: HSE06's median error in a coupling's size was 39%, with 8 within 30%. DD-PBE0's was 39%, r²SCAN's 51% and PBEsol's 48%. Even the 16 d³ and d⁵ ions of V to Fe, which have little orbital moment, were all too small in size in HSE06, by 30 to 57%. The 5 d⁷ and d⁸ ions of Co, Ni and Cu, whose orbital term is left out, were all too large, by 15 to 216%. For nuclei other than transition-metal guests' own, the method passed its check against 73 measured couplings of 45 centres: HSE06's median error in a coupling's size was 7%, with 65 within 30%. DD-PBE0's was 7%, r²SCAN's 10% and PBEsol's 19%. HSE06's median error in 16 measured quadrupole couplings' sizes was 8%, and 58 of 71 centres had the point group of their source's model. Signs weren't checked, and many of the measured values were read from abstracts or from others' tables. Another 8 measured centres have no finished calculation.", "known_error": "In tests in HSE06 on a few centres, the largest coupling of the atom with the most spin changed by up to 7% in a cell twice as large (5 centres, in SiC, AlN, Si₃N₄ and HfO₂), by up to 3% with a higher cutoff and finer grids (9 centres), and by under 1% when relaxed further (10). In the first two of those tests, weaker couplings changed by up to 11% and 6%. All of those were at the Γ point. For five more centres in smaller cells of InGaZnO₄, In₂O₃ and ZnO, three of them at a mean-value point, the higher cutoff and finer grids changed none by over 4%. In narrower gaps the spin reaches further, and the errors are larger: for Se⁺ in Si, in PBEsol, 512 sites on a mesh changed the nearest Si's coupling by about 20%, and a weaker one by over a factor of two. Each PAW file was tested on a few small radicals or free ions, against all-electron X2C in PySCF in the same functional, with the coupling's operator by our own code. Each isotope below has VASP's error in a for the worst test with s-like spin, and for the worst with pure p or d spin, whose a comes from polarisation alone, where there was such a test. Those errors are percentages of the all-electron HSE06 value, and a positive one lies on the side away from zero. With p or d spin, much of r²SCAN's and PBEsol's difference from HSE06 in a is this error in the core's treatment, so b and the atoms' spins compare the functionals more fairly. The field gradients weren't tested in that way. Quadrupole couplings of B, Zn, Ga, Ge and In may be somewhat off. Searching 47 defects again, with three times the random moves, found a state that was over 0.1 eV lower at 5 of their 154 stable charges (3%), all in oxides.", "definitions": "Couplings are for H = S·A·I, with the state's whole spin S, and include the sign of the isotope's magnetic moment. The isotropic part a is the contact term. The axial part b is half of the dipolar principal value of largest size, so an axial tensor has a + 2b along its axis and a − b across it. At g = 2, 28.0 MHz splits a line by 1 mT. Vzz is the electric field gradient's principal value of largest size, and η is |Vxx − Vyy|/|Vzz|. In the methods other than HSE06, b and Vzz are from the principal values whose axes lie nearest to HSE06's. An atom's spin is the net spin, in electrons, of all the space that is nearer to it than to any other atom, so a vacancy's is shared among its neighbours. The parts by angular momentum are those within its PAW sphere, which misses much of a diffuse orbital and can take in some of a neighbour's. Places are in Å from the defect's middle. They and the axes are in the Cartesian frame of the primitive cell below. A small v is a vacancy.", "notes": ["Another state, with S = 1/2, was relaxed too, and in HSE06 lies 0.17 eV above this one.", "Spin lies in the d shell of Ag. Except in high-spin d⁵ and octahedral d³, the missing orbital term can change its couplings by up to a factor of three, or even their sign."], "structure_in_HSE06": {"in_words": "One Ag lies on a 4-fold site of Si, with 4 N at 1.97 to 2.05 Å.", "atoms_as_element_x_y_z_spin": ["Ag 0.00 0.00 0.00 0.72", "N 0.37 1.93 -0.01 0.76", "N -0.78 -0.69 1.72 0.30", "N -0.78 -0.69 -1.72 0.30", "N 1.92 -0.72 0.00 0.48"]}, "spin_on_all_atoms_by_element": {"HSE06": {"Ag": 0.72, "N": 2.21, "Si": 0.07}, "DD-PBE0": {"Ag": 0.72, "N": 2.21, "Si": 0.07}, "r²SCAN": {"Ag": 0.7, "N": 2.23, "Si": 0.07}, "PBEsol": {"Ag": 0.68, "N": 2.21, "Si": 0.12}}, "isotopes": {"¹⁰⁷Ag": {"I": "1/2", "γ/2π_MHz/T": -1.731, "natural_abundance_percent": 51.839, "tests_on_radicals": {"with pure d spin": {"all_electron_a_in_HSE06_MHz": 108, "VASP's_error_percent": {"HSE06": 2}}, "with s-like spin": {"all_electron_a_in_HSE06_MHz": -1759, "VASP's_error_percent": {"HSE06": 1, "r²SCAN": 1, "PBEsol": 0}}, "VASP's_error_in_b_in_HSE06_percent": 1}}, "¹⁴N": {"I": "1", "γ/2π_MHz/T": 3.078, "Q_barn": 0.02044, "natural_abundance_percent": 99.632, "tests_on_radicals": {"with s-like spin": {"all_electron_a_in_HSE06_MHz": 127, "VASP's_error_percent": {"HSE06": 2, "r²SCAN": 13, "PBEsol": 5}}, "with pure p spin": {"all_electron_a_in_HSE06_MHz": 26.2, "VASP's_error_percent": {"HSE06": 6, "r²SCAN": 67, "PBEsol": 22}}, "VASP's_error_in_b_in_HSE06_percent": 3}}, "²⁹Si": {"I": "1/2", "γ/2π_MHz/T": -8.465, "natural_abundance_percent": 4.6832, "tests_on_radicals": {"with s-like spin": {"all_electron_a_in_HSE06_MHz": -416, "VASP's_error_percent": {"HSE06": 1, "r²SCAN": -5, "PBEsol": 2}}, "with pure p spin": {"all_electron_a_in_HSE06_MHz": -145, "VASP's_error_percent": {"HSE06": 3, "r²SCAN": -15, "PBEsol": 8}}, "VASP's_error_in_b_in_HSE06_percent": -1}}}, "about_the_shells": "No symmetry was imposed on the runs. The approximate point group has those of the crystal's operations that keep the nearby atoms within 0.07 Å (0.2 Å in a flexible network, if its bonds match), and the main spins and their couplings within 15%, in HSE06 or on a mesh if one was run. Spins and tensors are averaged over it, since the supercell and its k-point often have less symmetry than the defect. Where they split like nuclei by more than that, the group found is too low. A shell is the nuclei of one element that lie about as far from the defect's middle and whose principal values match within about 5% of the largest, by symmetry or by chance. Its values are their mean, and its place, neighbours and axis are those of one of them. Only the defect's own atoms, those with the most spin and the most strongly coupled are given, and none that lies nearly as close to the defect's image in the next cell. The values are for one frozen structure, whose spin can be gathered on fewer atoms than ESR finds. A real centre that hops or tunnels between like distortions shows their average, and one on another of the host's sites may differ.", "approximate_point_group": "Cs", "shells": [{"nucleus": "¹⁰⁷Ag", "count": 1, "role": "the defect's own", "place_Å": "0.00 0.00 0.00", "from_the_nearest_atom_with_the_most_spin_Å": 1.97, "neighbours": "4 N at 1.97 to 2.05 Å", "spin_on_each_atom": {"HSE06": 0.721, "DD-PBE0": 0.723, "r²SCAN": 0.703, "PBEsol": 0.676}, "spin_in_its_sphere_in_HSE06": {"s": -0.012, "p": 0.033, "d": 0.658, "f": 0.004}, "isotropic_a_MHz": {"HSE06": 62.6, "DD-PBE0": 63.5, "r²SCAN": 46.9, "PBEsol": 25.4}, "core's_part_of_a_in_HSE06_MHz": 9.75, "axial_b_MHz": {"HSE06": -6.18, "DD-PBE0": -6.21, "r²SCAN": -5.31, "PBEsol": -5.12}, "principal_values_in_HSE06_MHz": [69.8, 67.9, 50.3], "axis_of_b_in_HSE06": "0.13 0.99 0.00"}, {"nucleus": "¹⁴N", "count": 1, "place_Å": "1.92 -0.72 0.00", "from_the_nearest_atom_with_the_most_spin_Å": 3.07, "neighbours": "2 Si at 1.71 Å and 1 Ag at 2.05 Å", "spin_on_each_atom": {"HSE06": 0.479, "DD-PBE0": 0.48, "r²SCAN": 0.457, "PBEsol": 0.429}, "spin_in_its_sphere_in_HSE06": {"s": 0.022, "p": 0.334}, "isotropic_a_MHz": {"HSE06": 15.7, "DD-PBE0": 15.6, "r²SCAN": 18.1, "PBEsol": 12.1}, "core's_part_of_a_in_HSE06_MHz": -8.19, "axial_b_MHz": {"HSE06": 6.26, "DD-PBE0": 6.28, "r²SCAN": 5.68, "PBEsol": 4.74}, "principal_values_in_HSE06_MHz": [28.2, 11.6, 7.29], "axis_of_b_in_HSE06": "0.99 0.17 0.00", "quadrupole_coupling_eQVzz/h_MHz": {"HSE06": 2.68, "DD-PBE0": 2.69, "r²SCAN": 2.28, "PBEsol": 1.89}, "η_in_HSE06": 0.81}, {"nucleus": "¹⁴N", "count": 1, "role": "the one with the most spin in HSE06", "place_Å": "0.37 1.93 -0.01", "neighbours": "2 Si at 1.73 Å and 1 Ag at 1.97 Å", "spin_on_each_atom": {"HSE06": 0.758, "DD-PBE0": 0.76, "r²SCAN": 0.702, "PBEsol": 0.645}, "spin_in_its_sphere_in_HSE06": {"s": 0.028, "p": 0.532}, "isotropic_a_MHz": {"HSE06": 17.5, "DD-PBE0": 17.4, "r²SCAN": 20.8, "PBEsol": 11.7}, "core's_part_of_a_in_HSE06_MHz": -13.4, "axial_b_MHz": {"HSE06": -6.77, "DD-PBE0": -6.79, "r²SCAN": -6.25, "PBEsol": -5.52}, "principal_values_in_HSE06_MHz": [26.1, 22.4, 3.95], "axis_of_b_in_HSE06": "0.99 -0.15 0.00", "quadrupole_coupling_eQVzz/h_MHz": {"HSE06": -1.27, "DD-PBE0": -1.27, "r²SCAN": -0.96, "PBEsol": -0.84}, "η_in_HSE06": 0.7}, {"nucleus": "¹⁴N", "count": 2, "place_Å": "-0.78 -0.69 1.72", "from_the_nearest_atom_with_the_most_spin_Å": 3.35, "neighbours": "2 Si at 1.67 to 1.68 Å and 1 Ag at 2.01 Å", "spin_on_each_atom": {"HSE06": 0.3, "DD-PBE0": 0.3, "r²SCAN": 0.298, "PBEsol": 0.281}, "spin_in_its_sphere_in_HSE06": {"s": 0.011, "p": 0.209}, "isotropic_a_MHz": {"HSE06": 7.34, "DD-PBE0": 7.3, "r²SCAN": 8.73, "PBEsol": 4.87}, "core's_part_of_a_in_HSE06_MHz": -5.18, "axial_b_MHz": {"HSE06": 3.54, "DD-PBE0": 3.55, "r²SCAN": 3.24, "PBEsol": 2.62}, "principal_values_in_HSE06_MHz": [14.4, 5.38, 2.22], "axis_of_b_in_HSE06": "-0.45 -0.27 0.85", "quadrupole_coupling_eQVzz/h_MHz": {"HSE06": -2.21, "DD-PBE0": -2.22, "r²SCAN": -1.96, "PBEsol": -1.75}, "η_in_HSE06": 0.88}, {"nucleus": "²⁹Si", "count": 1, "place_Å": "2.04 2.42 0.00", "from_the_nearest_atom_with_the_most_spin_Å": 1.73, "neighbours": "4 N at 1.72 to 1.73 Å", "spin_on_each_atom": {"HSE06": 0.006, "DD-PBE0": 0.006, "r²SCAN": 0.005, "PBEsol": 0.012}, "spin_in_its_sphere_in_HSE06": {"s": -0.003, "p": -0.004, "d": 0.008}, "isotropic_a_MHz": {"HSE06": 8.48, "DD-PBE0": 8.46, "r²SCAN": 8.4, "PBEsol": 5.64}, "axial_b_MHz": {"HSE06": -0.45, "DD-PBE0": -0.45, "r²SCAN": -0.37, "PBEsol": -0.41}, "principal_values_in_HSE06_MHz": [8.95, 8.91, 7.59], "axis_of_b_in_HSE06": "1.00 0.06 0.00"}, {"nucleus": "²⁹Si", "count": 1, "place_Å": "-1.13 2.80 0.00", "from_the_nearest_atom_with_the_most_spin_Å": 1.73, "neighbours": "4 N at 1.72 to 1.73 Å", "spin_on_each_atom": {"HSE06": 0.003, "DD-PBE0": 0.003, "r²SCAN": 0.002, "PBEsol": 0.009}, "spin_in_its_sphere_in_HSE06": {"s": -0.003, "p": -0.005, "d": 0.006}, "isotropic_a_MHz": {"HSE06": 7.5, "DD-PBE0": 7.46, "r²SCAN": 7.53, "PBEsol": 4.51}, "axial_b_MHz": {"HSE06": -0.43, "DD-PBE0": -0.43, "r²SCAN": -0.35, "PBEsol": -0.41}, "principal_values_in_HSE06_MHz": [8.2, 7.65, 6.64], "axis_of_b_in_HSE06": "0.96 -0.29 0.00"}, {"nucleus": "²⁹Si", "count": 2, "place_Å": "2.59 -1.22 1.49", "from_the_nearest_atom_with_the_most_spin_Å": 4.13, "neighbours": "4 N at 1.71 to 1.74 Å", "spin_on_each_atom": {"HSE06": 0.006, "DD-PBE0": 0.006, "r²SCAN": 0.006, "PBEsol": 0.01}, "spin_in_its_sphere_in_HSE06": {"s": -0.002, "p": -0.002, "d": 0.007}, "isotropic_a_MHz": {"HSE06": 5.16, "DD-PBE0": 5.14, "r²SCAN": 5.26, "PBEsol": 3.31}, "axial_b_MHz": {"HSE06": -0.53, "DD-PBE0": -0.53, "r²SCAN": -0.47, "PBEsol": -0.46}, "principal_values_in_HSE06_MHz": [5.88, 5.5, 4.1], "axis_of_b_in_HSE06": "0.05 -0.20 0.98"}, {"nucleus": "²⁹Si", "count": 2, "place_Å": "0.13 -0.08 2.98", "from_the_nearest_atom_with_the_most_spin_Å": 3.61, "neighbours": "4 N at 1.67 to 1.75 Å", "spin_on_each_atom": {"HSE06": 0.008, "DD-PBE0": 0.008, "r²SCAN": 0.009, "PBEsol": 0.013}, "spin_in_its_sphere_in_HSE06": {"s": -0.001, "p": -0.002, "d": 0.007}, "isotropic_a_MHz": {"HSE06": 3.78, "DD-PBE0": 3.76, "r²SCAN": 3.71, "PBEsol": 2.02}, "axial_b_MHz": {"HSE06": 0.22, "DD-PBE0": 0.22, "r²SCAN": 0.23, "PBEsol": 0.23}, "principal_values_in_HSE06_MHz": [4.23, 3.6, 3.51], "axis_of_b_in_HSE06": "-0.47 0.85 0.23"}], "agreement_between_methods": {"about": "Each is against HSE06. The overlap is 1 − Σ|s − s′|/Σ(|s| + |s′|) over all atoms, and is 1 where their spins are the same. The counts and the mean are over the shells above that have a principal value of 5 MHz or more in HSE06, and the mean is of the changes' sizes, in the principal value whose axis lies nearest to that of HSE06's largest. DD-PBE0 has nearly HSE06's share of exact exchange in this host, so their agreement is little test.", "DD-PBE0": {"overlap_of_the_atoms'_spins": 1.0, "shells_with_the_same_sign_of_a": "7 of 7", "same_strongest_shell": true, "mean_change_in_the_largest_principal_value_percent": 0}, "r²SCAN": {"overlap_of_the_atoms'_spins": 0.96, "shells_with_the_same_sign_of_a": "7 of 7", "same_strongest_shell": true, "mean_change_in_the_largest_principal_value_percent": 7}, "PBEsol": {"overlap_of_the_atoms'_spins": 0.92, "shells_with_the_same_sign_of_a": "7 of 7", "same_strongest_shell": true, "mean_change_in_the_largest_principal_value_percent": 34}}, "host_crystal": {"space_group": "P6_3/m", "primitive_cell_Å": ["0.0000 0.0000 -2.9061", "3.8027 -6.5865 0.0000", "-7.6055 0.0000 0.0000"], "supercell_matrix": [[0, 2, 1], [0, 1, -1], [-4, -1, 0]], "nearest_image_Å": 13.2}, "run_times": ["a rough start in PBEsol or PBEsol+U, an HSE06 relaxation, and the couplings in HSE06 and then in the three other methods, in VASP (168 atoms): 4,835 s on 16 vCPUs (Intel Xeon).", "a rough start in PBEsol or PBEsol+U and an HSE06 relaxation of the other state, in VASP (168 atoms): 2,389 s on 16 vCPUs (AMD EPYC)."]}